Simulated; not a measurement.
{"step": "SiH(CH3)3* → SiH(CH3)2* + CH3*", "covered_by": "(Cp)*, 4 in the cell, or 2.3 a nm²", "abbreviations": {"Cp": "cyclopentadienyl, C5H5"}, "face": "Mo(110)", "about": "Part of a network of reactions for the thermal atomic layer deposition of Mo on itself. The slab was cut from the crystal at rev-vdW-DF2's lattice (a = 3.149 Å), and is 6.7 Å thick, with its lowest 50% of atoms held. In rev-vdW-DF2's tests of this slab with Cl, CO and an adatom, a finer k-mesh than the energies' moved an energy of adsorption by up to 0.03 eV (1.5%), a wider cell (where the site was the same) by 0.02 eV (0.8%), and more held layers by 0.02 eV (0.9%), where the percentages are of those energies' mean size. ", "method": "Plane-wave PAW DFT in our DFT code. rev-vdW-DF2 made the structures and vibrations, from starts that learned potentials proposed, and r²SCAN+rVV10, optB88-vdW and RPBE are single points on those structures. optB88-vdW is close kin to rev-vdW-DF2, so their agreement shows little. RPBE has no dispersion, so it binds large fragments too weakly, to the slab and to each other. A star marks what is adsorbed. Energies are electronic, with no zero-point energy unless they say so. PET-MAD ran with D3 dispersion. The slab is Mo100, with its lowest 50 atoms held, in a cell of 1.75 nm² by 25 Å, with a dipole correction. Its k-mesh is 2×2 shifted for structures and 3×3 for energies, which are extrapolated from a Gaussian smearing of 0.2 eV. Each energy had a search for lower electronic states. rev-vdW-DF2's also tested for a magnet, and the other methods have spin only where it found one. In a bond or a structure the slab's atoms are marked (s) and the layer's (l), and z is from the slab's highest atom under the layer alone. Atoms count as bonded within 1.22 times the sum of their covalent radii plus 0.1 Å, and hollows of different stacking aren't told apart. Wavenumbers are with the slab held still, so by the reduced mass the stretch of a bond to one of its atoms is too low, by up to about half where that atom is much the lighter. The layer is held still too, so the stretch of a heavy atom's bond to one of its light atoms can be several times too low. The layer's copies are spectators, and whatever the equation names is added to them. Every structure has that same count, which stay whole on the slab but are arranged anew, and its energy is taken against the layer alone, as its own search arranged it, which needn't be the lowest way. What is added can squeeze the spectators into the rest of a small cell, which can cost more than on a wide face at this coverage. Only a metal atom that is added, bare or in a complex, may bond to spectators, and not if one of its ligands is their like. Any other bond to one counts as another species, and so as another step. Whether such a layer would form, or last at a process's temperature, isn't tested here. Each reactant and product is at its lowest found, in a cell of its own with the whole layer. But SiH(CH3)3* was sought by landing the free molecule, so a lower form may lie behind a barrier. A path may pass through such a form, and the values still count from the given one.", "the_layer_alone_in_rev-vdW-DF2": {"copies_by_their_bonds": {"C to 1 Mo; C to 2 Mo (×4)": 4}}, "search": "The learned potential PET-MAD began 36 scans and 80 guesses with the bonds half made, tried tops in 144 further arrangements of the spectators, and refined the lowest. Another search began from a low pose of SiH(CH3)3* that DFT had relaxed, and DFT also tried pulling that apart. DFT tried only the lowest few paths, and a lower one may exist. Moves between sites, of the spectators too, are taken to be faster than the step.", "known_errors": ["Against 15 barriers of small molecules on Ru, Rh, Ir and NiAl, derived from measurements (three are those of functionals that match molecular beams, one of them RPBE), the mean absolute error was 0.41 eV (46% of the mean size) in rev-vdW-DF2, 0.50 (55%) in r²SCAN+rVV10, 0.35 (39%) in optB88-vdW and 0.16 (18%) in RPBE. On average rev-vdW-DF2 put the 7 from the gas 0.56 eV (77%) too low, the 5 splittings on the surface 0.29 eV (31%) too low and the 3 recombinations 0.28 eV (22%) too high. In rev-vdW-DF2, 29 differences between them of over 0.2 eV (0.87 on average) were 58% off, and 86% had the right sign. So rev-vdW-DF2 missed our pass mark (0.2 eV and 25%, with differences under 50% off and 85% right in sign). RPBE met it. Trends between faces are barely tested. No measured case had a halogen, a precursor or a large ligand, or was on Mo or a silicide.", "That check is of clean faces. Among spectators only two values were checked, water's binding among O on Ru and CO's barrier to burning among O on Rh (with 0.44 of a layer, against the measured 0.5), and the mean absolute error was 0.18 eV (20% of the mean size) in rev-vdW-DF2, 0.33 (37%) in r²SCAN+rVV10, 0.18 (21%) in optB88-vdW and 0.27 (30%) in RPBE. These are too few for a pass.", "A lower arrangement may exist. A fragment that is no step's reactant has seldom had such a start.", "Of 161 random states and tops on covered faces, a search twice as long from another seed found one lower by over 0.1 eV for 29 (18%), by 1.12 eV at most, and only a higher one for 25. It found one for 1 of the 2 that had none.", "In 14 random cases with no spin in the narrower cells, VASP's r²SCAN+rVV10 gave the saddles' heights over their two ends within 0.008 eV of this program's on average (1.0% of their mean size), and 0.04 eV at worst."], "outcome": "On the lowest proposed path DFT couldn't converge this step's saddle, so the barrier is only an estimate, which may be too high or too low. The top is no stationary point: DFT relaxed it with its reacting coordinates held where PET-MAD's path was highest, and with springs on any other bond within the adsorbate that was about to part. ", "top_above_the_free_molecule_eV": {"clean": {"r²SCAN+rVV10": 0.07, "optB88-vdW": 0.39, "RPBE": 1.62}}, "in_rev-vdW-DF2": {"apart": {"SiH(CH3)3*": "H to 1 Mo", "CH3*": "C to 3 Mo"}, "at_the_top": {"bonds_to_the_slab_Å": {"C1–Mo(s)": [2.38], "Si5–Mo(s)": [2.54, 2.61, 2.77], "H6–Mo(s)": [1.83]}, "own_bonds_Å": {"Si5–H6": 1.77, "Si5–C7": 1.92, "Si5–C11": 1.95}, "bader_charge_e": -0.78, "bader_charges_e": {"C1": -0.39, "Si5": 1.5, "C7": -0.66, "C11": -0.68}, "work_function_eV": {"the_layer_alone": 3.47, "with_it": 3.54}, "to_the_nearest_spectators_Å": ["H4–H(l) 1.86", "H8–H(l) 1.95", "H13–H(l) 2.38"], "structure_Å": "C1 0.00 0.00 2.32; H2 0.39 0.46 3.24; H3 -1.07 -0.16 2.50; H4 0.52 -0.97 2.27; Si5 0.72 2.36 1.93; H6 0.82 3.95 1.16; C7 1.75 2.42 3.54; H8 1.93 3.48 3.79; H9 2.73 1.93 3.46; H10 1.20 1.98 4.39; C11 -0.92 3.08 2.67; H12 -1.43 2.28 3.24; H13 -1.72 3.50 1.99; H14 -0.67 3.91 3.35; Mo(s) 0.08 0.68 0.04; Mo(s) -0.95 3.30 -0.06; Mo(s) 1.91 3.25 -0.13; H(l) -0.65 -2.41 2.45; H(l) 2.49 4.77 2.43; H(l) -3.58 4.87 2.56"}}, "notes": ["Some of the clean face's values are from a cell of another width.", "In RPBE the reactant lies above the free molecule at this structure, so barriers and rates from that state mean little there."], "doubts": ["The barrier to getting through the layer from the gas has no estimate here, and may be what limits this step.", "Some of these results are doubtful; see the notes after them."], "notes_on_the_results": {"doubts": ["In rev-vdW-DF2 2 of 5 starts of SiH(CH3)3* didn't stay as they were. The lowest of those became Si(CH3)3* + H*, 0.55 eV below the given state, which may be short-lived.", "Another path has a saddle in rev-vdW-DF2, at +0.87 eV from this top."]}, "run_times": ["a search for a fragment's layers with the learned potential PET-MAD (190 atoms): 2,971 s on 16 vCPUs (AMD EPYC).", "anneals by molecular dynamics, and relaxations with a learned potential, and not DFT (140 atoms): 164 s on one shared H100.", "relaxations with a learned potential, and not DFT (140 atoms): 1 s on one shared H100.", "rev-vdW-DF2 relaxation of a slab in our DFT code, 4 runs (140 atoms): 162 to 389 s each on 16 vCPUs (AMD EPYC).", "rev-vdW-DF2 single point on a slab in our DFT code, with a search for lower electronic states, 3 runs (140 to 154 atoms): 88 to 1,283 s each on 16 vCPUs (AMD EPYC, Intel Xeon).", "a search for a fragment's poses with the learned potential PET-MAD (114 atoms): 666 s on 16 vCPUs (AMD EPYC).", "a search for a step's saddles with the learned potential PET-MAD, 3 runs (114 to 154 atoms): 1,522 to 7,214 s each on 16 vCPUs (AMD EPYC, Intel Xeon).", "a search for a fragment's poses among spectators with the learned potential PET-MAD (154 atoms): 708 s on 16 vCPUs (Intel Xeon).", "rev-vdW-DF2 search for a saddle and its ends in our DFT code, with the learned potential PET-MAD choosing the steps, 3 runs (154 atoms): 2,524 to 18,145 s each on 16 vCPUs (Intel Xeon).", "r²SCAN+rVV10 single point on a slab in our DFT code, with a search for lower electronic states, 2 runs (140 to 154 atoms): 330 to 1,048 s each on 16 vCPUs (AMD EPYC, Intel Xeon).", "optB88-vdW single point on a slab in our DFT code, with a search for lower electronic states, 2 runs (140 to 154 atoms): 108 to 208 s each on 16 vCPUs (AMD EPYC, Intel Xeon).", "RPBE single point on a slab in our DFT code, with a search for lower electronic states, 2 runs (140 to 154 atoms): 78 to 296 s each on 16 vCPUs (AMD EPYC, Intel Xeon).", "rev-vdW-DF2 force constants of an adsorbate by finite differences in our DFT code, 3 runs (154 atoms): 1,459 to 1,798 s each on 16 vCPUs (Intel Xeon)."]}